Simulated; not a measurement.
{"material": "amorphous SiO₂/largely crystalline HfO₂ with an oxide layer of 75% Mo and 25% Te", "family": "dipole layers between amorphous silica and largely crystalline hafnia", "design": {"dopant": "Te", "codopant": "Mo", "share": 75}, "added_cations_1e14_per_cm2": {"Mo": 5.44, "Te": 1.81}, "method": "Learned potentials made this structure. NEP89 quenched the two films, and PET-MAD relaxed them, and then, with every mass set to 25 u, melted the middle of the stack at 5000 K, held it at 3200 K for 4.5 ps, cooled it to 1400 K in 9 ps and then to 100 K, and relaxed it. r²SCAN at 500 eV (PAW, Γ point, dipole correction) then relaxed it for up to 12 steps, towards 0.12 eV/Å. Atoms tagged 0 stayed where the potentials put them, and those tagged 2 moved as one body. The undoped stacks' and crystalline oxides' values were calculated beforehand in the DFT code, with the same PAW files. A threshold shift is the vacuum step of a blank, which is the same stack with a layer of HfO₂, less this stack's.", "check_against_measurements": "This method missed its check: for six elements, differences between mean shifts were 0.32 V off, where 0.25 was allowed and predicting no change gives 0.44. That supports a large change's direction, and not its size. The other quantities are unchecked. No measured shift was compared for Mo. No measured shift was compared for Te.", "limits": "There is no silicon channel, gate metal or fixed charge, and the layer was put at the interface by hand. The potentials have no explicit long-range electrostatics. PET-MAD's energies favour large dipoles more than r²SCAN's do, so it probably exaggerates differences between layers. The slab's free faces can set its gap. The melt's height is fixed by an assumed volume for each oxide, which the added thickness mostly repeats.", "note": "This is one small glass. Its step scatters from glass to glass by 0.6 to 1.2 V, depending on the layer, so only the mean of many is a prediction. A state's shares are as the DFT code divides it among the atoms, and another division would give other shares.", "zero_of_the_shifts": "The blank only adds HfO₂ to HfO₂, which should shift nothing, yet its vacuum step lies 0.26 ± 0.05 V from that of the stack with no layer, for an unknown cause. So the zero of these shifts is unsure by about that much, and those from the blank were mostly more negative than the measured ones.", "threshold_shift_of_all_cells_V": {"mean": -0.479, "standard_error": 0.072, "cells": 123, "mean_from_the_stack_with_no_layer": -0.195}, "r2SCAN": {"vacuum_step_hafnia_less_silica_eV": -1.1, "slab_gap_eV": 2.117, "highest_filled_state_shares": {"O": 0.95, "Si": 0.0, "Hf": 0.05, "Mo": 0.0, "Te": 0.0}, "lowest_empty_state_shares": {"O": 0.39, "Si": 0.01, "Hf": 0.0, "Mo": 0.6, "Te": 0.0}, "threshold_shift_V": -0.796, "largest_force_left_eV_per_angstrom": 1.41, "dopants": {"Mo": {"effective_coordination_number": 4.21, "oxygen_bond_angstrom": 1.806, "share_of_its_oxygens_on_Si": 0.15, "share_of_its_oxygens_on_Hf": 0.46}, "Te": {"effective_coordination_number": 3.05, "oxygen_bond_angstrom": 1.911, "share_of_its_oxygens_on_Si": 0.0, "share_of_its_oxygens_on_Hf": 0.33}}, "Si_O_Si_bridges": 46, "oxygens_on_one_Si": 4, "O_O_bonds": 0}, "structure_from_the_learned_potentials": {"cell_angstrom": [10.5, 10.5, 31.0], "elements": "O O O O Si Si O Si Si Si Si O O Si O O O O Si O O O Si O O O Si Si O Si Si Si Si O O O O Si O O O Si O Si O O O O Si O O O O O O Si Si O Si O O O O O Si O O O O Si O O Hf O O O O O O O O O O O O O O Hf O Hf O Hf O O Hf O O O O O Hf Hf O Hf O O O O O Hf O Hf Hf Hf O Hf O Hf O Hf O O O O O O Hf Hf Hf O Hf O O O Hf Hf Hf O O O O Hf Hf O O Mo O O O O Mo O O O O O Mo O O O O O O O Te Te O O O Mo O O Mo Mo", "tags": "111001101011111101001001001001000101011101111011100000110100111010100101112111121122211222112212121121212222222112221212121211122212112121121112111111111111111111111111111111", "positions_angstrom": [[1.429, 3.411, 10.828], [10.314, 6.257, 13.673], [1.513, 4.37, 13.255], [1.158, 9.436, 7.47], [10.282, 9.322, 8.277], [6.544, 5.885, 12.655], [5.148, 6.49, 13.272], [3.871, 9.848, 6.785], [0.928, 3.178, 12.358], [7.702, 5.45, 6.736], [3.803, 0.24, 9.656], [3.993, 6.726, 10.937], [0.983, 5.949, 11.193], [8.829, 6.712, 14.208], [3.971, 8.666, 12.671], [9.812, 3.226, 12.485], [6.388, 6.367, 6.537], [0.941, 9.963, 12.174], [8.786, 3.986, 9.129], [4.925, 8.612, 6.615], [10.214, 4.673, 9.324], [4.45, 1.598, 9.106], [5.206, 7.167, 7.298], [9.806, 1.212, 10.865], [5.641, 7.363, 8.863], [8.546, 9.056, 5.697], [3.856, 7.104, 12.516], [4.771, 2.083, 7.593], [7.656, 3.997, 6.002], [1.139, 4.795, 10.034], [1.164, 9.407, 5.859], [3.706, 4.853, 8.193], [9.131, 0.048, 6.1], [4.865, 4.876, 9.314], [3.899, 6.18, 7.257], [8.168, 3.359, 10.477], [9.299, 10.493, 7.729], [8.832, 2.342, 11.546], [6.218, 10.013, 12.956], [9.441, 3.058, 15.994], [9.624, 7.906, 7.816], [10.104, 10.144, 11.243], [2.445, 6.738, 13.209], [7.736, 0.057, 12.971], [4.889, 10.067, 10.664], [0.422, 7.996, 5.451], [2.468, 0.593, 10.506], [6.47, 5.882, 11.043], [5.278, 6.266, 10.03], [3.931, 3.467, 7.361], [6.352, 2.299, 7.461], [4.395, 0.877, 6.55], [0.125, 0.099, 5.393], [2.744, 9.601, 5.6], [7.848, 6.808, 12.917], [2.171, 0.552, 12.112], [9.46, 7.758, 6.181], [8.77, 9.668, 12.054], [7.792, 2.586, 6.807], [8.871, 6.288, 5.96], [7.689, 1.57, 12.374], [3.036, 6.32, 17.925], [6.571, 4.514, 13.539], [8.246, 1.367, 5.818], [4.765, 9.982, 12.281], [8.867, 2.793, 8.018], [1.544, 1.817, 12.874], [2.251, 5.004, 8.892], [7.91, 5.144, 8.342], [1.131, 5.883, 12.82], [3.472, 9.816, 8.373], [10.372, 9.341, 9.877], [2.0, 2.554, 19.79], [8.289, 0.086, 14.485], [1.565, 9.491, 25.604], [5.167, 8.922, 17.474], [10.5, 8.772, 16.983], [8.43, 6.151, 21.914], [8.515, 4.208, 20.231], [6.808, 5.993, 25.607], [9.032, 0.386, 16.991], [5.84, 9.552, 21.786], [1.88, 7.741, 23.787], [9.623, 9.496, 25.554], [9.619, 6.0, 25.562], [5.816, 2.43, 21.814], [6.38, 7.866, 19.919], [5.66, 0.743, 25.175], [4.41, 4.25, 23.594], [8.252, 5.996, 24.085], [6.147, 4.101, 20.085], [4.841, 7.806, 21.551], [4.41, 0.743, 23.589], [7.135, 4.245, 23.791], [7.325, 9.674, 20.352], [7.134, 0.744, 23.791], [3.343, 6.039, 21.934], [4.366, 6.003, 25.552], [3.306, 9.414, 21.834], [0.616, 2.546, 21.522], [5.664, 4.245, 25.179], [4.634, 0.788, 21.461], [7.134, 7.745, 23.793], [4.619, 4.129, 21.516], [1.883, 0.743, 23.787], [9.662, 0.744, 23.601], [9.622, 2.494, 25.556], [6.809, 9.495, 25.607], [1.88, 4.247, 23.781], [2.998, 9.492, 24.071], [4.367, 9.496, 25.544], [10.065, 0.775, 21.495], [5.099, 7.115, 18.259], [0.417, 0.743, 25.182], [9.661, 4.247, 23.602], [5.659, 7.744, 25.18], [0.585, 9.448, 21.701], [0.418, 4.244, 25.183], [0.907, 0.682, 19.931], [0.415, 7.742, 25.185], [3.35, 0.819, 19.952], [1.564, 5.989, 25.605], [8.514, 9.385, 21.952], [1.564, 2.496, 25.598], [5.894, 5.967, 21.537], [3.278, 2.517, 21.898], [7.327, 2.391, 20.393], [3.0, 5.994, 24.074], [8.25, 9.495, 24.083], [4.367, 2.495, 25.543], [10.109, 4.284, 21.502], [6.808, 2.494, 25.603], [9.183, 8.917, 19.517], [2.924, 2.823, 17.87], [8.252, 2.494, 24.082], [9.963, 7.751, 21.388], [2.999, 2.496, 24.069], [6.751, 5.903, 18.581], [8.596, 2.473, 22.005], [9.662, 7.741, 23.601], [0.619, 6.08, 21.756], [2.148, 5.998, 20.25], [2.055, 9.596, 20.176], [4.409, 7.743, 23.591], [1.734, 4.577, 16.061], [6.204, 4.888, 15.426], [4.41, 3.976, 15.422], [7.965, 5.851, 15.272], [3.652, 0.547, 12.804], [6.118, 0.743, 19.931], [7.3, 5.649, 20.264], [8.634, 0.802, 20.104], [3.792, 7.584, 19.848], [2.452, 9.62, 18.04], [3.386, 4.298, 19.989], [9.053, 6.523, 19.651], [9.642, 9.811, 15.599], [9.187, 8.188, 14.786], [5.452, 6.231, 16.385], [8.06, 7.73, 17.341], [1.04, 7.748, 19.824], [0.18, 6.23, 17.548], [7.864, 2.651, 18.35], [0.296, 2.481, 18.329], [2.917, 2.938, 16.024], [1.775, 6.39, 16.506], [0.523, 0.014, 14.981], [4.039, 0.954, 16.244], [6.805, 3.694, 16.391], [3.692, 9.809, 16.788], [0.924, 4.426, 19.904], [3.155, 8.89, 15.463], [9.513, 7.684, 18.183], [9.311, 2.199, 17.447]]}, "structure_after_r2SCAN": {"cell_angstrom": [10.5, 10.5, 31.0], "elements": "O O O O Si Si O Si Si Si Si O O Si O O O O Si O O O Si O O O Si Si O Si Si Si Si O O O O Si O O O Si O Si O O O O Si O O O O O O Si Si O Si O O O O O Si O O O O Si O O Hf O O O O O O O O O O O O O O Hf O Hf O Hf O O Hf O O O O O Hf Hf O Hf O O O O O Hf O Hf Hf Hf O Hf O Hf O Hf O O O O O O Hf Hf Hf O Hf O O O Hf Hf Hf O O O O Hf Hf O O Mo O O O O Mo O O O O O Mo O O O O O O O Te Te O O O Mo O O Mo Mo", "tags": "111001101011111101001001001001000101011101111011100000110100111010100101112111121122211222112212121121212222222112221212121211122212112121121112111111111111111111111111111111", "positions_angstrom": [[1.591, 3.522, 10.928], [10.341, 6.724, 13.274], [1.529, 4.648, 13.306], [1.158, 9.436, 7.47], [10.282, 9.322, 8.277], [6.505, 5.756, 12.802], [4.967, 6.011, 13.284], [3.871, 9.848, 6.785], [1.1, 3.333, 12.466], [7.702, 5.45, 6.736], [3.816, 0.237, 9.669], [4.055, 6.748, 10.927], [1.063, 6.057, 11.067], [8.962, 6.723, 14.173], [4.646, 8.423, 12.774], [9.976, 3.337, 12.493], [6.388, 6.367, 6.537], [0.907, 10.108, 12.085], [8.786, 3.986, 9.129], [4.925, 8.612, 6.615], [10.25, 4.583, 9.345], [4.45, 1.598, 9.106], [5.206, 7.167, 7.298], [9.826, 1.333, 10.822], [5.641, 7.363, 8.863], [8.546, 9.056, 5.697], [4.0, 7.039, 12.522], [4.771, 2.083, 7.593], [7.656, 3.997, 6.002], [1.172, 4.808, 10.037], [1.164, 9.407, 5.859], [3.706, 4.853, 8.193], [9.131, 0.048, 6.1], [4.887, 4.888, 9.311], [3.899, 6.18, 7.257], [8.205, 3.439, 10.525], [9.299, 10.493, 7.729], [8.948, 2.48, 11.594], [6.23, 10.393, 12.994], [10.758, 2.907, 15.946], [9.624, 7.906, 7.816], [10.064, 10.259, 11.195], [2.489, 7.031, 13.063], [7.791, 0.239, 13.034], [4.856, 10.049, 10.711], [0.422, 7.996, 5.451], [2.535, 0.712, 10.542], [6.496, 5.892, 11.16], [5.347, 6.255, 10.06], [3.931, 3.467, 7.361], [6.352, 2.299, 7.461], [4.395, 0.877, 6.55], [0.125, 0.099, 5.393], [2.744, 9.601, 5.6], [7.604, 6.876, 13.261], [2.177, 0.626, 12.131], [9.46, 7.758, 6.181], [8.742, 9.818, 12.051], [7.792, 2.586, 6.807], [8.871, 6.288, 5.96], [7.865, 1.769, 12.53], [4.545, 6.116, 18.294], [6.875, 4.426, 13.668], [8.246, 1.367, 5.818], [4.85, 9.909, 12.336], [8.867, 2.793, 8.018], [1.752, 1.961, 12.953], [2.251, 5.004, 8.892], [7.91, 5.144, 8.342], [1.208, 6.131, 12.682], [3.472, 9.816, 8.373], [10.321, 9.384, 9.874], [4.245, 2.368, 20.474], [8.436, 0.108, 14.519], [3.764, 9.306, 25.95], [6.79, 8.652, 17.42], [11.28, 8.576, 16.369], [10.73, 5.83, 22.296], [10.754, 4.167, 20.373], [9.007, 5.808, 25.953], [9.767, 0.221, 16.948], [8.01, 9.368, 22.158], [4.079, 7.556, 24.133], [11.822, 9.311, 25.9], [11.818, 5.815, 25.908], [7.972, 2.223, 22.184], [8.176, 8.018, 20.026], [7.859, 0.558, 25.522], [6.609, 4.065, 23.94], [10.451, 5.812, 24.431], [8.358, 3.96, 20.602], [6.916, 7.656, 21.807], [6.609, 0.558, 23.935], [9.335, 4.06, 24.137], [9.421, 9.521, 20.635], [9.334, 0.56, 24.137], [5.534, 5.858, 22.261], [6.565, 5.818, 25.898], [5.44, 9.173, 22.14], [2.796, 2.372, 22.05], [7.863, 4.06, 25.525], [6.827, 0.579, 21.82], [9.333, 7.56, 24.14], [6.82, 4.024, 21.878], [4.082, 0.558, 24.133], [11.861, 0.56, 23.947], [11.821, 2.31, 25.902], [9.008, 9.31, 25.953], [4.08, 4.062, 24.128], [5.197, 9.308, 24.417], [6.566, 9.311, 25.89], [12.175, 0.658, 21.837], [7.139, 6.996, 18.502], [2.616, 0.558, 25.528], [11.86, 4.062, 23.948], [7.859, 7.559, 25.526], [2.683, 9.354, 22.047], [2.617, 4.059, 25.529], [2.996, 0.648, 20.274], [2.614, 7.557, 25.531], [5.477, 0.581, 20.351], [3.763, 5.805, 25.951], [10.679, 9.104, 22.177], [3.764, 2.312, 25.944], [8.158, 5.952, 21.87], [5.455, 2.354, 22.24], [9.425, 2.252, 20.701], [5.2, 5.81, 24.42], [10.449, 9.31, 24.429], [6.566, 2.31, 25.889], [12.208, 4.085, 21.85], [9.008, 2.309, 25.949], [10.895, 9.162, 19.002], [4.584, 2.476, 18.371], [10.451, 2.309, 24.428], [12.155, 7.518, 21.782], [5.198, 2.311, 24.415], [8.693, 5.726, 19.072], [10.756, 2.406, 22.302], [11.862, 7.557, 23.947], [2.785, 5.825, 22.092], [4.247, 5.779, 20.55], [4.08, 9.472, 20.546], [6.608, 7.558, 23.937], [2.915, 4.187, 16.806], [7.214, 4.335, 15.628], [5.419, 3.644, 15.83], [8.833, 5.383, 15.134], [3.538, 0.187, 12.906], [8.237, 0.597, 20.265], [9.542, 5.549, 20.618], [10.737, 0.668, 20.473], [5.868, 7.173, 20.087], [4.162, 9.355, 18.431], [5.568, 4.103, 20.347], [10.802, 6.948, 20.066], [9.873, 9.759, 15.404], [9.024, 8.115, 15.032], [6.936, 5.562, 16.961], [9.252, 7.387, 17.614], [3.159, 7.584, 20.354], [1.746, 6.438, 17.797], [9.576, 2.63, 18.592], [1.742, 1.814, 17.921], [4.043, 2.517, 16.626], [3.389, 6.016, 16.849], [0.665, -0.15, 14.553], [5.331, 0.606, 16.386], [8.03, 2.958, 16.128], [5.19, 9.444, 16.975], [3.038, 4.12, 20.24], [4.392, 8.466, 15.801], [10.912, 7.782, 17.954], [10.639, 1.949, 17.338]]}, "run_times": ["melt and quench of 2 cells with the learned potential PET-MAD, 64 runs (174 atoms): 2,649 to 7,517 s each on 4 vCPUs (AMD EPYC, Intel Xeon).", "r²SCAN relaxation, 128 runs (174 atoms): 119 to 996 s each on 16 vCPUs (AMD EPYC, Intel Xeon).", "HSE06 single point, 4 runs (174 atoms): 611 to 1,104 s each on 16 vCPUs (AMD EPYC, Intel Xeon)."]}